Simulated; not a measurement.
{"formula": "LaMn6GaGe5", "space_group": "Amm2", "property": "altermagnetism and spin splitting", "method": {"name": "r²SCAN", "program": "dft", "known_error": "Its classing of a given order agreed with a second analysis for all 137 antiferromagnets in our tests, so it is as sure as the calculated order and structure."}, "notes": ["The remaining notes are on the crystal's structure and ground state.", "r²SCAN can give a metal moments that are too large, or that the real one lacks, and can choose the wrong order.", "r²SCAN's large moments on Mn made several metals' volumes over 5% too large in our tests."], "caution": "The crystal's structure or ground state is in some doubt; see the notes after the results.", "values": {"is_altermagnet": false, "largest_spin_moment_within_a_sphere_μB": 3.57, "best_other_order_less_best_altermagnet_meV_per_magnetic_atom": -54}, "structure": {"cell": {"a": 8.263, "b": 5.488, "c": 9.503}, "sites": [["La", "2a", 0, 0, 0], ["Mn", "4c", 0.2593, 0, 0.4984], ["Mn", "8f", 0.2487, 0.2494, 0.2503], ["Ga", "2b", 0.5, 0, 0.6765], ["Ge", "2a", 0, 0, 0.3348], ["Ge", "2a", 0, 0, 0.6621], ["Ge", "2b", 0.5, 0, 0.3227], ["Ge", "4c", 0.3519, 0, 0.0029]], "relaxed_in": "r²SCAN", "starting_structure": "a calculated one, made by putting other elements into a structure from the Materials Project or the Crystallography Open Database and relaxing it with the learned potential PET-OMat"}, "ground_state": {"method": "r²SCAN", "program": "dft", "energy_above_hull_meV_per_atom": 100, "magnetic_order": "antiferromagnetic"}, "notes_on_the_results": {"notes": ["In the calculated order, spins are opposed in all of the Mn1–Mn2 pairs at 2.73 Å and in none of the Mn2–Mn2 pairs at 2.74 Å. An element's sites are numbered as they come in the structure. The real crystal's pattern can be another.", "It isn't an altermagnet, since a translation takes one spin's atoms to the other's, which makes the two spins' bands the same at every k-point. Of the orders that were searched, the best altermagnet lies 54 meV per Mn higher. That compares the best order of each sort on the structure and k-points of the search's rougher runs, and so leaves out what each gains by relaxing.", "The remaining notes are on the crystal's structure and ground state.", "The crystal's relaxation began in space group P-6m2 with 13 atoms in the primitive cell, and didn't keep that symmetry.", "A non-collinear magnetic order, of which none was calculated, is likely to be lower."]}}